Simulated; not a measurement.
{"formula": "SrZnMnF6", "space_group": "P312", "property": "Bader charges", "method": {"name": "r²SCAN+U (U = 1.7 eV on Mn), with Bader's analysis of the density", "program": "our DFT code", "known_error": "In our tests on over 100 crystals, our DFT code's and VASP's mean charges of an element differed by 0.01 e in the median, and by about 0.3 e at most, in perchlorates, where our DFT code's match a calculation with all the electrons."}, "notes": ["A Bader charge is not an oxidation state: in a salt it's usually smaller, and in an alloy it also counts how the atoms share the space.", "Our own script averages the atoms' charges, and gives any maximum of the density on a bond between two like atoms of a non-metal or metalloid to those atoms.", "The remaining notes are on the crystal's structure and ground state.", "In our tests on five chlorides and bromides, the gap in r²SCAN with a U was up to 1.5 eV too narrow. We have tested no fluoride, whose gap may be several eV too narrow.", "r²SCAN+U can choose the wrong magnetic order, or give one to a crystal that really has none."], "caution": "The crystal's structure or ground state is in some doubt; see the notes after the results.", "values": {"mean_charges_e": {"Sr": 1.75, "Zn": 1.51, "Mn": 1.64, "F": -0.82}, "mean_basin_volumes_Å3": {"Sr": 17.8, "Zn": 8.5, "Mn": 10.0, "F": 16.0}}, "structure": {"cell": {"a": 5.428, "c": 5.188}, "sites": [["Sr", "1a", 0, 0, 0], ["Zn", "1d", "1/3", "2/3", 0.5], ["Mn", "1f", "2/3", "1/3", 0.5], ["F", "6l", 0.0114, 0.3654, 0.283]], "relaxed_in": "r²SCAN+U (U = 1.7 eV on Mn)", "starting_structure": "a calculated one from the Alexandria database"}, "ground_state": {"method": "r²SCAN+U", "program": "our DFT code", "energy_above_hull_meV_per_atom": 27, "magnetic_order": "ferromagnetic", "kind_of_order_is_decided_in_this_method": false}, "notes_on_the_results": {"notes": ["The remaining notes are on the crystal's structure and ground state.", "The magnetic order is undecided, since the lowest states are too close to rank with confidence.", "The gap depends on the order: in r²SCAN+U and on the same k-points, another state, with opposed spins and no net moment, has a gap that is 0.17 eV wider."]}, "run_times": {"this_property": ["Our DFT code, r²SCAN+U single point with Bader charges (9 atoms, 392 k-points, spin-polarised): 53 s on 4 vCPUs (AMD EPYC)."]}}